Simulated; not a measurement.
{"formula": "Mg2Ir2Zn", "space_group": "P4/mbm", "property": "orbital make-up of the electronic states", "method": {"name": "r²SCAN, with Löwdin's projections of the states", "program": "our DFT code", "known_error": "In our tests on 61 crystals, our DFT code and VASP agreed within 0.05 eV on a centre and 1 point on a share nine times in ten, but another choice of orbitals often changes a share by 10 to 60% of itself, and typically moves a centre by 0.1 eV, or by 0.3 for an early metal's d and 0.7 for a metal's p."}, "notes": ["Our DFT code projects the states on free atoms' orbitals, made orthogonal by Löwdin's method, and our own script averages over energy, so counts and shares are approximate.", "A shell's centre is the mean energy of the middle 80% of its filled states, over all its element's atoms, and its marks are the means around their 10% and 90% points. Its count includes its share of the bonds, so a formally empty shell has one too.", "In our tests against measurement (in arXiv:1505.05245 and arXiv:2007.11150), r²SCAN put the d states of Zn and Cd 1.6 to 3.2 eV too high.", "Energies are from the Fermi level, and states are counted down to −12 eV, or −17 for Zn 3d. A shell may have gaps between its marks, so its centre is a mean and needn't be a level. Weight in a distant band can pull a mark far out, and the centre too.", "Densities of states are of both spins, and are converged to about 5%, except beside narrow peaks and in dips. Those at the Fermi level are averaged over about 0.1 eV, so beside a steep edge they take in its tail.", "The rest of the states lies in shells that aren't named, such as most elements' outer s, or in no orbital, as between the atoms. Most metals' empty p shells aren't projected on, so their neighbours' counts and shares take in part of that weight.", "These states are calculated without spin–orbit coupling, which would split Ir 5d."], "caution": "The crystal's structure or ground state is in some doubt; see the notes after the results.", "structure": {"cell": {"a": 6.391, "c": 4.05}, "sites": [["Mg", "4g", 0.1662, 0.6662, 0], ["Ir", "4h", 0.3624, 0.8624, 0.5], ["Zn", "2b", 0, 0, 0.5]], "relaxed_in": "r²SCAN", "starting_structure": "a calculated one from the Alexandria database"}, "values": {"filled_shells": {"Ir 5d": {"electrons_per_atom": 8.5, "centre_eV": -2.49, "lower_mark_eV": -4.4, "upper_mark_eV": -0.7}, "Zn 3d": {"electrons_per_atom": 9.9, "centre_eV": -6.97, "lower_mark_eV": -7.2, "upper_mark_eV": -6.4}}, "states_at_the_fermi_level_per_eV_per_atom": 0.5, "mean_states_per_eV_per_atom_in_ranges_from_the_fermi_level": {"−1.5 to 0 eV": 0.72, "−0.3 to 0 eV": 0.56, "0 to 0.3 eV": 0.46, "0 to 1.5 eV": 0.28}, "shares_at_the_fermi_level_percent": {"Ir 5d": 76, "Zn 3d": 2, "the rest": 22}, "states_at_the_fermi_level_per_eV_per_atom_of_its_element": {"Ir 5d": 0.94, "Zn 3d": 0.054}}, "ground_state": {"method": "r²SCAN", "program": "our DFT code", "energy_above_hull_meV_per_atom": 56, "magnetic_order": "ferromagnetic", "kind_of_order_is_decided_in_this_method": false}, "notes_on_the_results": {"notes": ["Within 1.5 eV of the Fermi level the density of states, per eV and atom and averaged over about 0.1 eV, is highest (1.18) at the lower end of that range. Within 1.5 eV of the Fermi level it is lowest (0.098) at +0.45 eV.", "The remaining notes are on the crystal's structure and ground state.", "The magnetic order is undecided, since the lowest states are too close to rank with confidence. DFT often gives a metal weak moments that the real one lacks, so this one's may not be real."]}, "run_times": {"this_property": ["Our DFT code, r²SCAN single point with density of states (10 atoms, 324 k-points, 1,936-point k-mesh for the density of states, spin-polarised): 32 s on 16 vCPUs (AMD EPYC)."]}}